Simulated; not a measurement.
{"formula": "Nb12WO33", "space_group": "C2", "property": "phonon spectrum", "method": {"name": "harmonic phonons by finite displacements in r²SCAN", "program": "The DFT code for the forces and phonopy 4.13 for the interpolation, with our own scripts for the force constants and sums", "known_error": "In our tests of r²SCAN on insulators without moments, the highest optical frequency at Γ, without any longitudinal shift, was typically 1.3% from the measured one (91 crystals) and the entropy at 298 K 1.2% (62), with nine in ten within about 6 and 4%, but one soft polar mode was 30% too low."}, "notes": ["The force constants are from frozen waves at 6 distinct wavevectors, on a superlattice that is at least 7 Å across.", "The LO–TO splitting is from Born charges and ε∞ found by perturbation theory with r²SCAN.", "The sums over the modes are given whether or not the crystal survives to each temperature, and leave out anharmonicity and thermal expansion.", "An instability between the calculated wavevectors could be missed, as could a weak one to a uniform strain.", "The Debye temperature is that of a Debye spectrum with the same mean frequency, and can lie far from the usual one, which rests on the sound waves.", "Wavevectors q are in the reciprocal axes of the conventional cell.", "The values leave out spin–orbit coupling.", "The remaining notes are on the crystal's structure and ground state.", "The gap in r²SCAN is typically 20 to 30% too narrow, by our tests."], "caution": "Some of these results are doubtful; see the notes after them.", "structure": {"cell": {"a": 22.432, "b": 3.822, "c": 17.837, "beta": 123.4}, "sites": [["Nb", "4c", 0.035, 0.0085, 0.2867], ["Nb", "4c", 0.0828, -0.0323, 0.619], ["Nb", "4c", 0.1311, 0.5122, 0.2324], ["Nb", "4c", 0.1333, 0.9962, 0.9543], ["Nb", "4c", 0.2011, 0.0061, 0.5262], ["Nb", "4c", 0.248, 0.5003, 0.1375], ["W", "2a", 0, 0.2537, 0], ["O", "2b", 0, -0.0071, 0.5], ["O", "4c", 0.0241, 0.0035, 0.6735], ["O", "4c", 0.0338, 0.5079, 0.0986], ["O", "4c", 0.0496, 0.0037, 0.8442], ["O", "4c", 0.0496, 0.5077, 0.2708], ["O", "4c", 0.072, 1.0018, 0.0137], ["O", "4c", 0.0903, 0.494, 0.6313], ["O", "4c", 0.1055, 0.0087, 0.2316], ["O", "4c", 0.1223, 0.007, 0.4038], ["O", "4c", 0.1479, 0.0019, 0.5749], ["O", "4c", 0.1494, 0.5006, 0.9908], ["O", "4c", 0.1748, -0.0022, 0.7504], ["O", "4c", 0.1793, 0.5054, 0.1763], ["O", "4c", 0.1969, 0.0029, 0.9189], ["O", "4c", 0.2067, 0.5074, 0.349], ["O", "4c", 0.2218, 0.5063, 0.5195], ["O", "4c", 0.2243, 1.0013, 0.1029]], "relaxed_in": "r²SCAN", "starting_structure": "a calculated one from the Materials Project"}, "values": {"has_imaginary_modes": false, "highest_frequency_cm-1": 1032, "optical_frequencies_at_gamma_cm-1": [50, 59, 60, 66, 68, 76, 76, 80, 84, 87, 88, 96, 110, 111, 115, 117, 117, 122, 123, 127, 128, 134, 138, 152, 156, 158, 162, 168, 170, 182, 186, 191, 192, 192, 197, 200, 203, 210, 212, 219, 220, 224, 227, 228, 229, 235, 238, 240, 244, 247, 248, 249, 254, 255, 257, 260, 261, 262, 263, 265, 266, 271, 272, 273, 274, 275, 277, 281, 284, 288, 288, 289, 295, 298, 301, 306, 312, 319, 323, 324, 329, 331, 339, 349, 366, 368, 373, 376, 385, 394, 402, 423, 426, 440, 445, 448, 448, 453, 459, 461, 462, 466, 468, 468, 471, 475, 475, 554, 577, 590, 591, 594, 599, 599, 603, 607, 650, 658, 676, 700, 717, 737, 747, 821, 841, 863, 902, 915, 982, 983, 986, 990, 991, 997, 1008], "frequencies_at_zone_boundary_cm-1": {"q = (0, 0, 1/2)": [32, 34, 40, 42, 55, 62, 64, 71, 72, 75, 77, 83, 91, 94, 97, 106, 106, 110, 111, 116, 117, 122, 124, 132, 135, 144, 151, 157, 161, 168, 169, 176, 181, 184, 188, 196, 197, 199, 203, 206, 206, 211, 214, 222, 222, 224, 229, 236, 236, 242, 243, 246, 248, 251, 252, 253, 256, 257, 259, 260, 264, 264, 268, 270, 273, 273, 275, 278, 279, 281, 283, 286, 289, 292, 294, 294, 298, 304, 313, 320, 321, 323, 333, 344, 348, 350, 354, 354, 373, 378, 383, 390, 397, 405, 418, 427, 436, 442, 448, 449, 454, 455, 462, 463, 468, 469, 471, 474, 494, 494, 553, 577, 590, 590, 591, 595, 600, 603, 607, 654, 659, 690, 699, 733, 751, 806, 833, 878, 895, 913, 981, 983, 983, 984, 987, 993, 1004, 1004], "q = (1, 0, 0)": [40, 50, 52, 53, 57, 60, 62, 66, 75, 82, 84, 86, 88, 91, 93, 98, 107, 110, 115, 117, 117, 119, 122, 125, 127, 144, 144, 151, 157, 159, 166, 168, 170, 179, 189, 194, 195, 202, 203, 211, 218, 219, 221, 223, 226, 232, 234, 238, 240, 240, 244, 248, 251, 252, 254, 256, 257, 258, 258, 260, 261, 263, 265, 265, 269, 270, 272, 273, 277, 277, 278, 281, 283, 284, 290, 291, 302, 303, 316, 324, 327, 334, 336, 341, 341, 355, 361, 364, 371, 378, 383, 393, 401, 402, 422, 425, 433, 440, 444, 454, 455, 459, 463, 465, 465, 468, 470, 473, 479, 521, 553, 577, 590, 591, 594, 595, 600, 603, 607, 644, 649, 683, 705, 726, 756, 802, 835, 868, 904, 914, 981, 982, 983, 985, 986, 989, 1004, 1010], "q = (1, 0, 1/2)": [40, 41, 48, 49, 50, 58, 66, 69, 73, 76, 79, 82, 88, 95, 99, 104, 110, 112, 114, 116, 119, 120, 124, 130, 131, 143, 147, 149, 157, 162, 164, 169, 174, 178, 184, 193, 194, 197, 203, 206, 217, 220, 224, 226, 229, 230, 234, 236, 239, 240, 243, 243, 248, 252, 252, 255, 258, 259, 259, 261, 263, 264, 266, 267, 270, 270, 274, 274, 277, 278, 280, 284, 284, 289, 291, 292, 298, 302, 309, 317, 320, 325, 329, 351, 352, 357, 360, 362, 369, 380, 386, 388, 393, 403, 422, 428, 439, 444, 448, 454, 456, 458, 460, 464, 467, 470, 474, 474, 481, 509, 555, 577, 590, 591, 595, 596, 599, 603, 607, 647, 648, 679, 698, 714, 754, 813, 827, 870, 906, 914, 979, 982, 983, 983, 984, 995, 999, 1011], "q = (1/2, 1/2, 0)": [46, 50, 69, 72, 75, 80, 83, 88, 89, 94, 97, 98, 106, 111, 121, 129, 132, 135, 138, 145, 148, 151, 154, 156, 163, 164, 175, 178, 186, 193, 195, 197, 199, 202, 203, 207, 209, 216, 217, 221, 222, 227, 230, 231, 240, 246, 254, 258, 262, 265, 277, 281, 289, 292, 293, 301, 303, 306, 308, 312, 314, 316, 318, 322, 324, 326, 328, 332, 335, 336, 338, 340, 343, 348, 350, 354, 356, 359, 365, 368, 369, 369, 371, 372, 373, 375, 380, 382, 383, 385, 388, 392, 394, 395, 396, 399, 402, 403, 408, 408, 418, 420, 422, 425, 431, 512, 517, 564, 565, 582, 601, 605, 613, 615, 623, 624, 654, 661, 685, 688, 727, 733, 765, 776, 780, 843, 869, 877, 895, 909, 922, 935, 942, 949, 951, 983, 1021, 1032], "q = (1/2, 1/2, 1/2)": [46, 51, 68, 72, 74, 82, 86, 87, 87, 95, 96, 101, 104, 108, 122, 127, 131, 135, 140, 141, 147, 150, 152, 156, 169, 171, 176, 182, 186, 189, 194, 198, 199, 203, 204, 205, 210, 214, 216, 220, 221, 224, 229, 234, 242, 247, 252, 258, 258, 265, 276, 284, 289, 291, 295, 302, 304, 306, 308, 311, 314, 315, 319, 322, 323, 326, 328, 331, 333, 336, 338, 340, 344, 347, 351, 354, 357, 359, 364, 368, 369, 370, 371, 372, 373, 376, 379, 380, 384, 387, 388, 392, 395, 395, 397, 398, 400, 403, 408, 408, 418, 420, 423, 425, 431, 512, 517, 564, 565, 582, 601, 605, 614, 615, 623, 624, 654, 662, 685, 687, 728, 732, 766, 775, 780, 842, 872, 874, 897, 906, 925, 933, 944, 947, 952, 983, 1021, 1032]}, "dispersion_cm-1": {"(ζ, 0, 0)": {"ζ = 0": [0, 0, 0, 50, 59, 61, 67, 68, 76, 78, 80, 84, 88, 88, 96, 111, 112, "…", 983, 986, 991, 991, 997, 1008], "ζ = 1/2*": [28, 43, 47, 50, 55, 58, 62, 63, 69, 79, 81, 83, 90, 94, 98, "…", 984, 988, 991, 1002, 1008], "ζ = 1": [40, 50, 52, 53, 57, 60, 62, 66, 75, 82, 84, 86, 88, 91, 93, "…", 985, 986, 989, 1004, 1010]}, "(0, ζ, 0)": {"ζ = 0": [0, 0, 0, 56, 59, 61, 67, 68, 76, 76, 80, 85, 87, 88, 96, 110, 111, "…", 986, 990, 991, 997, 1008], "ζ = 1/2*": [45, 55, 67, 72, 74, 77, 82, 88, 89, 97, 97, 100, 107, 110, 121, "…", 949, 952, 983, 1021, 1032], "ζ = 1": [38, 49, 52, 53, 57, 60, 62, 66, 75, 82, 84, 86, 88, 91, 93, "…", 985, 986, 989, 1004, 1010]}, "(0, 0, ζ)": {"ζ = 0": [0, 0, 0, 50, 59, 61, 67, 68, 76, 76, 82, 84, 87, 88, 96, 111, 114, "…", 986, 990, 991, 997, 1008], "ζ = 1/4*": [18, 22, 43, 44, 52, 59, 64, 67, 73, 74, 79, 84, 87, 96, 98, "…", 985, 988, 993, 1000, 1007], "ζ = 1/2": [32, 34, 40, 42, 55, 62, 64, 71, 72, 75, 77, 83, 91, 94, 97, "…", 984, 987, 993, 1004, 1004]}}, "density_of_states": {"bin_width_cm-1": 100, "percent_of_modes": [8, 18, 22, 22, 8, 5, 6, 3, 3, 6, 1]}, "mean_frequency_cm-1": 372, "mean_frequency_by_element_cm-1": {"Nb": 252, "W": 200, "O": 420}, "debye_temperature_of_the_mean_frequency_K": 713, "widest_gap_cm-1": 17, "branch_groups": [{"branches": 125, "range_cm-1": [0, 781], "kinetic_energy_percent": {"O": 69, "Nb": 28}}, {"branches": 13, "range_cm-1": [798, 1032], "kinetic_energy_percent": {"O": 95}}], "zero_point_energy_meV_per_atom": 69.1, "vibrational_free_energy_meV_per_atom": {"50 K": 69, "100 K": 67, "200 K": 58, "298 K": 41, "600 K": -45, "1000 K": -215}, "vibrational_entropy_J_per_K_mol_atoms": {"50 K": 1.3, "100 K": 4.9, "200 K": 12.9, "298 K": 19.7, "600 K": 34.5, "1000 K": 46.5}, "isochoric_heat_capacity_J_per_K_mol_atoms": {"50 K": 2.8, "100 K": 8.0, "200 K": 15.2, "298 K": 18.8, "600 K": 22.9, "1000 K": 24.1}, "isochoric_specific_heat_at_298_K_J_per_g_K": 0.474, "mean_on_site_force_constant_N_per_m": {"Nb": 489, "W": 1037, "O": 227}, "rms_displacement_along_one_axis_at_298_K_Å": null, "rms_displacement_along_one_axis_at_0_K_Å": null, "rms_displacement_by_axis_at_298_K_Å": null}, "measured": ["Measured: highest zone-centre phonon 992 cm⁻¹ (powder, Raman spectroscopy)."], "ground_state": {"method": "r²SCAN", "program": "dft", "energy_above_hull_meV_per_atom": 0, "magnetic_order": "none"}, "notes_on_the_results": {"notes": ["No mode is imaginary at the wavevectors that were calculated. Between them the interpolation dips to 14i cm⁻¹ in a few modes, which is probably its own error.", "The optical frequencies at Γ are without the shift of the longitudinal modes, which takes none above the highest.", "The zone's boundary is listed only where a wave doubles the cell. The softest mode there has 75% of its kinetic energy on Nb and 25% on O, and moves the atoms mostly along b.", "The displacements are unsettled and may be far off, and the sums at 50 to 200 K are less sure than the rest, since they rest on the longest waves, which the interpolation makes too soft.", "The dispersion's lines are in the reciprocal axes of the conventional cell, and run from Γ up to the wave that doubles the primitive cell. A point with * is interpolated, which is least sure for the lowest branches, and can make a real mode imaginary. At ζ = 0 the longitudinal modes have their shift for that direction. On a superlattice under 10 Å across, a low mode with * can be off by half or more, as one was in our test of HfVGe. Here the interpolation may well make the lowest modes too soft. Only the lowest and the highest modes are listed, and … stands for the rest."]}, "run_times": {"this_property": ["r²SCAN single point, 628 runs: from 18 s (46 atoms, 40 k-points) to 2.8 min (92 atoms, 20 k-points) on 16 vCPUs, summing to 13 h.", "r²SCAN DFPT permittivity and Born charges with their ground state (46 atoms, 40 k-points, further k-points of its own for the field's response): 2.8 min on 16 vCPUs (Intel Xeon).", "phonopy, phonon spectrum and thermal properties from given force constants (46 atoms): 31 s on 4 vCPUs (AMD EPYC).", "phonopy, phonon density of states from given force constants (46 atoms): 10 s on 4 vCPUs (AMD EPYC).", "phonopy, phonon dispersion from given force constants (46 atoms): 2 s on 4 vCPUs (AMD EPYC).", "Together these used 201 vCPU-hours."]}}